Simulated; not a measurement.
{"formula": "KBiCdCl6", "space_group": "P-31c", "property": "refractive index and optical absorption", "method": {"name": "r²SCAN with spin–orbit coupling, by independent particles, with the shift that would give HSE06's gap without the coupling, and without excitons, local fields or phonons", "program": "dft", "known_error": "In our tests it missed 15 measured gaps of compounds of Tl, Pb or Bi by 0.4 eV on average, mostly too low, and eight refractive indices were 4% too high."}, "notes": ["Each transition is smeared by 0.1 eV, which limits how well an onset is placed.", "The remaining notes are on the crystal's structure and ground state.", "Without spin–orbit coupling, the gap in r²SCAN+rVV10 of a compound of Pb, Bi or Po can be far wider than the real one, as it is in PbTe and Bi₂Te₃.", "With spin–orbit coupling a gap in r²SCAN+rVV10 is usually too narrow, so it needn't be nearer the real one than the gap without."], "structure": {"cell": {"a": 6.936, "c": 13.066}, "sites": [["K", "2b", 0, 0, 0], ["Bi", "2c", "1/3", "2/3", 0.25], ["Cd", "2d", "2/3", "1/3", 0.25], ["Cl", "12i", 0.0097, 0.3728, 0.6334]], "relaxed_in": "r²SCAN+rVV10", "starting_structure": "a calculated one from the Alexandria database"}, "values": {"refractive_index_at_long_wavelengths": 1.87, "electronic_permittivity": 3.5, "refractive_index_at_589_nm": 1.94, "refractive_index_at_589_nm_by_polarisation": {"across c": 1.95, "along c": 1.91}, "birefringence_at_long_wavelengths": 0.038, "birefringence_at_589_nm": 0.045, "abbe_number": 17, "onset_of_direct_absorption_at_1_per_μm_eV": 3.98, "onset_above_band_gap_eV": 0.03, "onset_of_direct_absorption_at_10_per_μm_eV": 3.98, "direct_absorption_at_589_nm_per_μm": 0, "efficiency_of_an_ideal_solar_cell_0.5_μm_thick_by_direct_absorption_percent": 0.0}, "ground_state": {"method": "r²SCAN+rVV10", "program": "dft", "energy_above_hull_meV_per_atom": 20, "magnetic_order": "none"}, "notes_on_the_results": {"notes": ["Every transition is moved up by 0.53 eV, which without the coupling would make the least direct gap 5.10 eV, as in HSE06. The coupling narrows r²SCAN's least direct gap by 1.12 eV, to 3.45 eV, which the shift makes 3.98 eV. It narrows r²SCAN's band gap by 1.06 eV, and the same change turns the 5.01 eV in HSE06 into 3.95 eV.", "Up to 11 eV, the mean ε₂, smoothed by 0.1 eV, has 5 peaks, of which the lowest in energy and the most prominent are 4.1 at 4.1 eV, 4.0 at 6.0 eV, 4.5 at 7.1 eV and 3.8 at 9.6 eV.", "Without the coupling, by the same functional and shift, absorption would reach 1 per μm at 5.10 eV, which is 0.09 eV above its band gap of 5.01 eV; the index at 589 nm would be 1.89; the Abbe number would be 23.6; a film's efficiency would be 0.0%."]}, "run_times": {"this_property": ["r²SCAN single point, 2 runs (18 atoms): 23 s (32 k-points) and 30 s (75 k-points) on 4 vCPUs (Intel Xeon).", "r²SCAN single point with band energies (18 atoms, 32 k-points, bands at 25 k-points): 9 s on 16 vCPUs (Intel Xeon).", "r²SCAN single point with band energies (18 atoms, 32 k-points, bands at 9 k-points): 32 s on 4 vCPUs (Intel Xeon).", "HSE06 single point with band energies (18 atoms, 12 k-points, bands at 4 k-points): 34 s on 16 vCPUs (Intel Xeon).", "r²SCAN+SOC single point with band energies (18 atoms, 32 k-points, with a search for the band edges over many further k-points): 26 s on 16 vCPUs (Intel Xeon).", "r²SCAN+SOC single point with independent-particle optics (18 atoms, 48 k-points, 1,296-point k-mesh for the optics, 364 bands): 8.5 min on 16 vCPUs (AMD EPYC).", "r²SCAN single point with independent-particle optics (18 atoms, 48 k-points, 1,296-point k-mesh for the optics, 182 bands): 93 s on 16 vCPUs (Intel Xeon).", "r²SCAN single point with independent-particle optics (18 atoms, 48 k-points, 182 bands, k·p interpolation between the k-points): 1.8 min on 4 vCPUs (Intel Xeon).", "Together these used 3.2 vCPU-hours."]}}